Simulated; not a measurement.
{"step": "CH3NC(CH3)NCH2* + O* → CH3NC(CH3)NCH* + OH*", "face": "Ir(111)", "about": "Part of a network of reactions for the thermal atomic layer deposition of Ir on itself. The slab was cut from the crystal at rev-vdW-DF2's lattice (a = 3.859 Å), and is 11.1 Å thick, with its lowest 67% of atoms held. In rev-vdW-DF2's tests of this slab with Cl, CO and an adatom, a finer k-mesh than the energies' moved an energy of adsorption by up to 0.02 eV (1.0%), a wider cell (where the site was the same) by 0.05 eV (2.3%), and more held layers by 0.06 eV (2.9%), where the percentages are of those energies' mean size.", "method": "Plane-wave PAW DFT in our DFT code. rev-vdW-DF2 made the structures and vibrations, from starts that learned potentials proposed, and r²SCAN+rVV10, optB88-vdW and RPBE are single points on those structures. optB88-vdW is close kin to rev-vdW-DF2, so their agreement shows little, and RPBE has no dispersion, so it binds large fragments too weakly. A star marks what is adsorbed. Each fragment is alone in its cell on a clean face, where a film that grows is crowded and rough. Energies are electronic, with no zero-point energy unless they say so. The slab is Ir96, with its lowest 64 atoms held, in a cell of 1.03 nm² by 30 Å, with a dipole correction. Its k-mesh is 2×2 shifted for structures and 3×3 shifted for energies, which are extrapolated from a Gaussian smearing of 0.2 eV. Each energy had a search for lower electronic states. rev-vdW-DF2's also tested for a magnet, and the other methods have spin only where it found one. Wavenumbers are with the slab held still, so by the reduced mass the stretch of a bond to one of its atoms is too low, by up to about half where that atom is much the lighter. Reactants and products are each at their lowest found, and apart, from runs that aren't among those timed here. Atoms count as bonded within 1.22 times the sum of their covalent radii plus 0.1 Å, and hollows of different stacking aren't told apart.", "search": "The learned potential PET-MAD began 18 scans and 40 guesses with the bonds half made, and refined the lowest, which it also tried at 24 other places. Another learned potential climbed from 32 copies of the lowest tops. DFT tried 2 of the lowest paths, and a lower one may exist. Moves between sites and conformers are taken to be faster than the step. One calculator jumped between all these structures, which is the likely cause of any warning on its trajectory's energy.", "known_errors": ["Against 15 barriers of small molecules on Ru, Rh, Ir and NiAl, derived from measurements (three are those of functionals that match molecular beams, one of them RPBE), the mean absolute error was 0.41 eV (46% of the mean size) in rev-vdW-DF2, 0.50 (55%) in r²SCAN+rVV10, 0.35 (39%) in optB88-vdW and 0.16 (18%) in RPBE. On average rev-vdW-DF2 put the 7 from the gas 0.56 eV (77%) too low, the 5 splittings on the surface 0.29 eV (31%) too low and the 3 recombinations 0.28 eV (22%) too high. In rev-vdW-DF2, 29 differences between them of over 0.2 eV (0.87 on average) were 58% off, and 86% had the right sign. So rev-vdW-DF2 missed our pass mark (0.2 eV and 25%, with differences under 50% off and 85% right in sign). RPBE met it. Trends between faces are barely tested. No measured case had a halogen, a precursor or a large ligand, or was on Mo or a silicide.", "A random 162 steps were searched again on PET-MAD alone, about three times as hard and from another seed. In rev-vdW-DF2 its top was over 0.1 eV lower (about 14% of a typical barrier) in 24, and that much higher in 11. Only 10 of the lower ones were converged saddles that lead to the products, and those were at most 0.5 eV lower.", "As a test of the program alone, VASP made r²SCAN+rVV10 single points on the same structures for 1099 steps of smaller fragments without spin. Its barriers differed from our DFT code's by a mean 0.004 eV (0.6% of their mean size), and by at most 0.03."], "outcome": "The top is a saddle that was converged on DFT's forces, with a negative curvature along its mode. DFT relaxations from its two sides gave the structures before and after it. Those could stop at 0.05 eV/Å, so either may be a shelf and no true minimum.", "top_above_the_reactants_eV": {"rev-vdW-DF2": 1.38, "r²SCAN+rVV10": 1.49, "optB88-vdW": 1.39, "RPBE": 1.32, "range": "0.17 eV, 12% of their mean size (0.11 eV without RPBE)"}, "reaction_energy_eV": {"rev-vdW-DF2": 0.38, "r²SCAN+rVV10": 0.34, "optB88-vdW": 0.44, "RPBE": 0.36, "range": "0.10 eV, 26% of their mean size (0.10 eV without RPBE)", "signs": "agree"}, "rates": {"about": "By transition-state theory, at kT/h over the highest in free energy of the top and the two sides, with no tunnelling, diffusion or count of equivalent paths. Where two fragments meet, a constant is per site, and is to be multiplied by both coverages. The adsorbate's atoms vibrate harmonically on a rigid slab, with imaginary modes and those under 50 cm⁻¹ raised to that, which understates the entropy of what is loosely bound.", "°C": [200, 300, 400], "forward": {"rev-vdW-DF2_zero_point_change_to_the_top_eV": -0.16, "rev-vdW-DF2_prefactor_over_the_top_at_300_°C_per_s": "6.7e+12", "log10_rate_constant_per_s": {"rev-vdW-DF2": [-0.1, 2.2, 3.8], "r²SCAN+rVV10": [-1.4, 1.2, 2.9], "optB88-vdW": [-0.3, 2.0, 3.7], "RPBE": [0.4, 2.6, 4.2], "range": [1.8, 1.4, 1.3], "range_without_RPBE": [1.3, 1.0, 0.9]}}, "backward": {"rev-vdW-DF2_zero_point_change_to_the_top_eV": -0.13, "rev-vdW-DF2_prefactor_over_the_top_at_300_°C_per_s": "4.2e+12", "log10_rate_constant_per_s": {"rev-vdW-DF2": [3.3, 5.0, 6.1], "r²SCAN+rVV10": [1.7, 3.6, 5.0], "optB88-vdW": [3.9, 5.4, 6.5], "RPBE": [3.7, 5.3, 6.4], "range": [2.2, 1.8, 1.5], "range_without_RPBE": [2.2, 1.8, 1.5]}}}, "in_rev-vdW-DF2": {"apart": {"CH3NC(CH3)NCH2*": "C to 1 Ir; N to 2 Ir; N to 1 Ir", "O*": "O to 3 Ir", "CH3NC(CH3)NCH*": "C to 2 Ir; N to 2 Ir; N to 1 Ir", "OH*": "O to 2 Ir"}, "along_the_path": {"before": {"eV_against_the_top_on_the_structures_mesh": -1.2, "parting_C1–H3_Å": 1.1, "forming_H3–O15_Å": 2.98, "bonded": "C to 1 Ir; N to 2 Ir; N to 1 Ir; O to 3 Ir"}, "top": {"eV_against_the_top_on_the_structures_mesh": 0.0, "parting_C1–H3_Å": 1.38, "forming_H3–O15_Å": 1.27, "bonded": "C to 1 Ir; N to 1 Ir (×2); O to 2 Ir"}, "after": {"eV_against_the_top_on_the_structures_mesh": -0.84, "parting_C1–H3_Å": 2.73, "forming_H3–O15_Å": 0.98, "bonded": "C to 2 Ir; N to 1 Ir (×2); O to 2 Ir"}}, "at_the_top": {"bonds_to_the_slab_Å": {"C1–Ir(s)": [2.07], "N4–Ir(s)": [2.03], "N10–Ir(s)": [2.09], "O15–Ir(s)": [2.06, 2.1]}, "own_bonds_Å": {"C1–H3": 1.38, "C1–N4": 1.4, "N4–C5": 1.37, "C5–C6": 1.5, "C5–N10": 1.32, "N10–C11": 1.46}, "bader_charge_e": -0.85, "bader_charges_e": {"C1": 0.14, "N4": -1.06, "C5": 0.99, "C6": 0.03, "N10": -1.04, "C11": 0.32, "O15": -0.84}, "work_function_eV": {"clean": 5.75, "with_it": 4.26}, "d_band_centre_of_the_bonded_atoms_when_clean_eV": -2.13, "largest_move_of_a_slab_atom_Å": 0.17, "wavenumbers_cm-1": "1539i 60 89 103 142 157 202 256 268 290 320 339 394 476 492 539 545 585 676 779 834 968 997 1026 1077 1115 1128 1178 1186 1287 1328 1352 1377 1410 1421 1432 1447 1479 2926 2954 2971 2992 3008 3023 3063", "structure_Å": "C1 0.00 0.00 2.00; H2 -0.75 -0.18 2.79; H3 0.97 -0.98 2.00; N4 0.46 1.32 1.90; C5 0.09 2.36 2.72; C6 -0.15 2.07 4.17; H7 0.57 2.63 4.80; H8 -1.16 2.38 4.48; H9 -0.01 1.01 4.38; N10 -0.06 3.57 2.20; C11 -0.36 4.69 3.09; H12 0.08 5.60 2.67; H13 -1.45 4.84 3.15; H14 0.04 4.54 4.10; O15 1.87 -1.80 1.65; Ir(s) -0.33 -0.64 0.06; Ir(s) 1.15 1.66 0.03; Ir(s) -0.21 3.98 0.16; Ir(s) 1.16 -3.03 0.11; Ir(s) 2.58 -0.75 0.04"}}, "run_times": ["a search for a fragment's poses with the learned potential PET-MAD (110 atoms): 1,101 s on 16 vCPUs (Intel Xeon).", "a search for a step's saddles with the learned potential PET-MAD (111 atoms): 1,287 s on 16 vCPUs (AMD EPYC).", "rev-vdW-DF2 search for a saddle and its ends in our DFT code, with the learned potential PET-MAD choosing the steps (111 atoms): 3,277 s on 16 vCPUs (Intel Xeon).", "rev-vdW-DF2 relaxation of a slab in our DFT code (96 atoms): 58 s on 16 vCPUs (AMD EPYC).", "rev-vdW-DF2 single point on a slab in our DFT code, with a search for lower electronic states, 3 runs (96 to 111 atoms): 37 to 1,362 s each on 16 vCPUs (AMD EPYC, Intel Xeon).", "r²SCAN+rVV10 single point on a slab in our DFT code, with a search for lower electronic states, 2 runs (96 to 111 atoms): 276 to 521 s each on 16 vCPUs (AMD EPYC, Intel Xeon).", "optB88-vdW single point on a slab in our DFT code, with a search for lower electronic states, 2 runs (96 to 111 atoms): 70 to 245 s each on 16 vCPUs (AMD EPYC, Intel Xeon).", "RPBE single point on a slab in our DFT code, with a search for lower electronic states, 2 runs (96 to 111 atoms): 52 to 185 s each on 16 vCPUs (AMD EPYC, Intel Xeon).", "searches for saddles and their ends with a learned potential, and not DFT (111 atoms): 15 s on one shared H100.", "rev-vdW-DF2 force constants of an adsorbate by finite differences in our DFT code, 3 runs (111 atoms): 795 to 818 s each on 16 vCPUs (AMD EPYC)."]}